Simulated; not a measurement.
{"formula": "Li3UO4", "space_group": "I4/mmm", "property": "relaxed structure and formation energy", "method": {"name": "r²SCAN+U (U = 1 eV on uranium)", "program": "dft", "known_error": "On oxides and halides of Ce and uranium in our tests, it missed measured formation enthalpies by 0.04 eV per atom on average."}, "notes": ["A learned potential took the relaxation's first steps, and DFT finished it. No distortion of lower symmetry was looked for, except any that an order of spins or orbitals brings, so the crystal may be unstable against one.", "The values with spin–orbit coupling rest on a further run, with no atom moved and the spins started along c. All the others leave it out.", "The hull is built from a list of measured and predicted phases of these elements, in the same method. Most of those were relaxed by a learned potential and then loosely by DFT, which in a few left the potential's cell as it was.", "The energies of the metals with a U, and of O₂, F₂ and Cl₂, each have a shift that is fitted to measured formation enthalpies.", "A label such as Li1 counts that element's sites, in the structure's order.", "The formation energy is relative to bcc Li, uranium's fitted energy and O₂'s fitted energy.", "The moments on uranium are the spins alone, without the orbital moment, which opposes the spin and is usually as large or larger. The real moments on uranium, and their order, may be quite different, or they may vanish.", "Uranium has no stable isotope, so this crystal is radioactive.", "Its gap is called direct or indirect in the zone of the magnetic cell, which is twice as large as the crystal's primitive cell and folds its bands.", "The formation energy isn't corrected for spin–orbit coupling.", "In our tests on UO₂, CeO₂ and CeF₃, the gap in r²SCAN+U was about 1 to 3 eV too narrow (against the measured gaps in Chen and Kaltsoyannis, J. Phys. Chem. C 126, 11426, 2022; Lukens et al., Chemical Science, 2023; and Itoh et al., Journal of Luminescence, 2009).", "With spin–orbit coupling a gap in r²SCAN+U is usually too narrow, so it needn't be nearer the real one than the gap without.", "r²SCAN+U can choose the wrong magnetic order, or give one to a crystal that really has none."], "caution": "Some of these results are doubtful; see the notes after them.", "structure": {"cell": {"a": 4.473, "c": 8.368}, "sites": [["Li", "2a", 0, 0, 0], ["Li", "4d", 0, 0.5, 0.25], ["U", "2b", 0, 0, 0.5], ["O", "4c", 0, 0.5, 0], ["O", "4e", 0, 0, 0.2601]], "relaxed_in": "r²SCAN+U (U = 1 eV on uranium)", "before_relaxation": {"source": "a calculated one from the Materials Project", "space_group": "I4/mmm", "cell": {"a": 4.457, "c": 8.348}, "sites": [["Li", "2a", 0, 0, 0], ["Li", "4d", 0, 0.5, 0.25], ["U", "2b", 0, 0, 0.5], ["O", "4c", 0, 0.5, 0], ["O", "4e", 0, 0, 0.2594]]}}, "values": {"formation_energy_eV_per_atom": -2.817, "energy_above_hull_meV_per_atom": 0, "band_gap_eV": 2.32, "gap_is_direct": true, "least_direct_gap_eV": 2.32, "density_g_per_cm3": 6.41, "volume_Å3_per_atom": 10.46, "magnetic_order": "antiferromagnetic", "kind_of_order_is_decided_in_this_method": true, "net_moment_μB_per_formula_unit": 0.0, "band_gap_with_spin_orbit_eV": 1.91, "dimensions_of_bonding": 3, "is_polar": false, "nearest_neighbours_Å": {"U–O": 2.01, "Li–O": 2.09}, "neighbours": {"Li1": "6 O (2 at 2.18 and 4 at 2.24 Å) [LiO₆ octahedron]", "Li2": "6 O (2 at 2.09 and 4 at 2.24 Å) [LiO₆ octahedron]", "U": "6 O (2 at 2.01 and 4 at 2.24 Å) [UO₆ octahedron, uneven bonds]", "O1": "4 Li (2 at 2.09 and 2 at 2.24 Å) and 2 U at 2.24 Å", "O2": "1 U at 2.01 Å and 5 Li (1 at 2.18 and 4 at 2.24 Å)"}, "shortest_distances_of_other_pairs_Å": {"Li–Li": 3.06, "Li–U": 3.06}, "lowest_mixture_of_other_formulas": [{"formula": "Li6UO6", "space_group": "R-3m", "share_of_atoms": 0.812, "formation_energy_eV_per_atom": -2.572, "structure_is_from": "the Materials Project"}, {"formula": "UO2", "space_group": "Cmce", "share_of_atoms": 0.188, "formation_energy_eV_per_atom": -3.696, "structure_is_from": "our own calculations"}], "energy_above_that_mixture_meV_per_atom": -35}, "notes_on_the_results": {"notes": ["Through its 6 O, Li1 shares edges with 8 Li and 4 U, and corners with 4 Li (Li–O–Li 180°) and 2 U. Through its 6 O, Li2 shares edges with 8 Li and 4 U, and corners with 6 Li (Li–O–Li 176 to 180°). Through its 6 O, U shares edges with 12 Li, and corners with 2 Li and 4 U (U–O–U 180°).", "Learned potentials relaxed some other structures of this formula and put them higher, and DFT didn't calculate them. The nearest is in space group Cmmm, and is estimated to lie about 65 meV per atom higher.", "The relaxed crystal is itself among the listed phases, one from the Materials Project, and the Materials Project or the COD lists a sample in its space group.", "Occupations of the f shells' natural orbitals, out of 1 for each spin, with U = 1 eV on uranium: U, majority 1.00, 0.35, 0.18 × 2, 0.09 × 2, 0.06 and minority 0.28, 0.15 × 2, 0.08 × 2, 0.06, 0.00. These 5f orbitals are found without spin–orbit coupling, which would mix them, so the real states are combinations of them.", "The electrons with a U may settle in several states, and this is the lowest that a search found in this cell."]}, "run_times": {"relaxation_and_ground_state": ["r²SCAN+U single point, 11 runs: from 4 s (8 atoms, 5×5×5 k-mesh, light settings) to 16 s (16 atoms, 64 k-points, spin-polarised, light settings) on 4 vCPUs (AMD EPYC), summing to 1.7 min.", "r²SCAN+U single point (16 atoms, 216 k-points, spin-polarised): 9 s on 16 vCPUs (AMD EPYC).", "r²SCAN+U search for the lowest filling of the orbitals, 2 runs (spin-polarised, light settings): 7 s (16 atoms, 3×3×3 k-mesh) and 18 s (8 atoms, 32 k-points) on 4 vCPUs (AMD EPYC).", "r²SCAN+U relaxation (8 atoms, 5×5×5 k-mesh, spin-polarised, 6 steps): 32 s on 4 vCPUs (AMD EPYC).", "r²SCAN+U single point with band energies, 2 runs (16 atoms, 216 k-points, spin-polarised): 10 s (bands at 24 k-points) and 14 s (bands at 77 k-points) on 16 vCPUs (AMD EPYC).", "r²SCAN+U single point with band energies (16 atoms, 48 k-points, bands at 10 k-points, spin-polarised): 16 s on 4 vCPUs (Intel Xeon).", "r²SCAN+U+SOC single point with band energies, 2 runs (16 atoms, 48 k-points): 37 s (bands at 10 k-points) and 2.4 min (with a search for the band edges over many further k-points) on 16 vCPUs (AMD EPYC).", "Together these used 69 vCPU-minutes."]}}